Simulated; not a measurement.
{"formula": "Ba2RhIrGe2", "space_group": "P-4m2", "property": "optical response and colour of a metal", "method": {"name": "r²SCAN+rVV10", "program": "dft", "known_error": "In our tests on 21 metals, its reflectance near 633 nm missed the measured one by 4 percentage points in the median, but by 19 to 28 in copper, TiN and AuAl₂, and in an earlier test by 38 in VN."}, "notes": ["The spectrum is that of independent particles, without local fields or spin–orbit coupling. The free electrons' damping isn't calculated, but taken as 0.1 eV. The transitions between bands are smeared by 0.1 eV, and their lifetimes, which would smooth peaks and dips, are left out.", "Local fields would change ε most for light polarised perpendicular to its layers."], "caution": "Some of these results are doubtful; see the notes after them.", "values": {"unscreened_plasma_energy_of_free_electrons_eV": null, "reflectance_percent": null, "colour_CIELAB": null}, "structure": {"cell": {"a": 4.189, "c": 9.647}, "sites": [["Ba", "2g", 0, 0.5, 0.2934], ["Rh", "1a", 0, 0, 0], ["Ir", "1b", 0.5, 0.5, 0], ["Ge", "2g", 0, 0.5, 0.8669]], "relaxed_in": "r²SCAN+rVV10", "starting_structure": "a calculated one from the Open Quantum Materials Database"}, "ground_state": {"method": "r²SCAN+rVV10", "program": "dft", "energy_above_hull_meV_per_atom": 0, "magnetic_order": "ferromagnetic", "kind_of_order_is_decided_in_this_method": false}, "notes_on_the_results": {"notes": ["The DFT code's run for the spectrum lost most of the crystal's weak moments, so these figures aren't those of its magnetic state. They aren't given as values.", "The free electrons' plasma energy is 2.55 eV (2.6 across c and 2.5 along c). The mean ε₁ first rises through zero at 0.53 eV, but with an ε₂ of 19 that is too damped to count as a plasmon. The lowest zero that is sharp, or has little loss, is the plasmon at 10.62 eV. By axis, the lowest plasmons are: none under 8 eV (a zero at 0.54 eV is too damped) across c and 7.30 eV (a zero at 0.41 eV is too damped) along c.", "The transitions between bands give a mean ε₂ of 15 at 0.5 eV, 18 at 1 eV, 11 at 2 eV, 13 at 3 eV and 5.1 at 5 eV. Up to 8 eV, it has local peaks of 21 at 0.8 eV, 18 at 1.5 eV, 13 at 3.1 eV and 6.3 at 5.7 eV. It is already over 1 at 0.3 eV, the lowest energy that is looked at, so no onset is given. A clear window, in which it stays under 1 just above the plasmon, is looked for only where the plasmon lies under 5 eV.", "At 633 nm (1.96 eV) the mean ε is 0.63 + 12i, which carries no surface plasmon at this wavelength, so that the quality −ε₁/ε₂ counts as 0, and a flat surface reflects 45%, as a mean over polarisations. By axis, ε is 1.8 + 14i across c and −1.8 + 6.4i along c. By axis it reflects 46% across c and 42% along c, a contrast of 4 points.", "It reflects 32% at 450 nm, 36% at 550 nm and 46% at 650 nm, with a dip to 27% at 482 nm. In daylight that is a lightness L* of 67, with a* = 7 (red is positive and green negative) and b* = 8 (yellow is positive and blue negative), for a chroma of 11.", "An opaque piece absorbs 56% of sunlight (AM1.5G), and a free film 10 nm thick, with its ε averaged over directions, would pass 44% of daylight.", "A sphere of it in water, far smaller than the wavelength, has a cross-section for absorption, in μm² for each μm³, of 19 from 400 to 700 nm and 7.2 from 700 to 1350 nm, as means over photon energy. Between 0.5 and 5 eV its most prominent peak is at 2.20 eV, where it is 23 and ε is −0.42 + 5.0i for the polarisation that absorbs most. By 5 eV it has risen further, to 59. The sphere's plasmon needs ε₁ near −3.5 and a small ε₂.", "From 800 to 2500 nm the transitions between bands give a mean ε₂ of 17. Within that range their ε₂ is 15 at 0.5 eV, 20 at 0.75 eV, 18 at 1 eV, 15 at 1.25 eV and 18 at 1.5 eV.", "From 3.11 eV to 4.69 eV, ε₁ is negative for one polarisation and positive for another, and that is the widest of several such stretches. But to count as hyperbolic it has to be larger in size than ε₂ in both, and no such range is 0.05 eV wide. Within that stretch it comes nearest at 4.00 eV, where ε is −2.8 + 6.0i across c and 4.7 + 5.1i along c.", "The remaining notes are on the crystal's structure and ground state.", "The magnetic order is undecided, since a rougher run with opposed spins, which are slight within the atomic spheres, ended near or below parallel spins and wasn't followed up. DFT often gives a metal weak moments that the real one lacks, so this one's may not be real.", "The moments vanish in a run with spin–orbit coupling, so the magnetic order that is given may exist only without it."]}, "run_times": {"this_property": ["r²SCAN+rVV10 single point with independent-particle optics (6 atoms, 576 k-points, 67 empty bands, spin-polarised): 25 min on 4 vCPUs (AMD EPYC)."]}}